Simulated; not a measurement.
{"formula": "Mg6ZnFeO8", "space_group": "Cmmm", "property": "electric field gradients and quadrupole couplings", "method": {"name": "r²SCAN+U (U = 2.5 eV on Fe)", "program": "dft", "known_error": "In our tests on 74 crystals, none a known magnet or with a U, 83 quadrupole couplings lay typically 10% from the measured ones, but small ones can be far off, and in four salts with nearly degenerate d orbitals Fe's Mössbauer splittings were mostly 1.6 to 3 times too large."}, "notes": ["The gradients are for atoms at rest. Vzz is the tensor's principal value of largest size. A coupling is the size of eQVzz/h, for the isotope's tabulated quadrupole moment Q (Stone, IAEA, INDC(NDS)-0833, 2021). A site's number counts its element's sites in the structure's order.", "The gradients are those of the magnetic state, whose order, uneven filling of the orbitals or slight distortion can give a site a gradient or an asymmetry that the structure's symmetry forbids. Where it makes a site's atoms differ, the largest is given. An NQR line leaves out the hyperfine field of that order, which would split it.", "The remaining notes are on the crystal's structure and ground state.", "In our tests on oxides, the gap in r²SCAN with a U missed measured ones by 0.5 eV on average, and was about as often too wide as too narrow.", "r²SCAN+U can choose the wrong magnetic order, or give one to a crystal that really has none.", "With a U, an order of the d orbitals can distort a crystal far more than it really does."], "caution": "The crystal's structure or ground state is in some doubt; see the notes after the results.", "structure": {"cell": {"a": 5.967, "b": 5.992, "c": 8.492}, "sites": [["Mg", "2a", 0, 0, 0], ["Mg", "2d", 0, 0, 0.5], ["Mg", "8m", 0.25, 0.25, 0.2483], ["Zn", "2b", 0.5, 0, 0], ["Fe", "2c", 0.5, 0, 0.5], ["O", "4e", 0.25, 0.25, 0], ["O", "4f", 0.25, 0.25, 0.5], ["O", "4k", 0, 0, 0.2505], ["O", "4l", 0, 0.5, 0.2463]], "relaxed_in": "r²SCAN+U (U = 2.5 eV on Fe)", "starting_structure": "a calculated one from the Materials Project"}, "values": {"sites": {"Mg1": {"Vzz_1e21_V_per_m2": 0.116, "asymmetry": 0.38, "isotope": "25Mg", "quadrupole_coupling_size_MHz": 0.558, "highest_NQR_line_MHz": 0.163}, "Mg2": {"Vzz_1e21_V_per_m2": -0.092, "asymmetry": 0.28, "isotope": "25Mg", "quadrupole_coupling_size_MHz": 0.442, "highest_NQR_line_MHz": 0.131}, "Mg3": {"Vzz_1e21_V_per_m2": 0.169, "asymmetry": 0.53, "isotope": "25Mg", "quadrupole_coupling_size_MHz": 0.815, "highest_NQR_line_MHz": 0.233}, "Zn": {"Vzz_1e21_V_per_m2": -0.88, "asymmetry": 0.05, "Vzz_axis": "along c (towards a neighbouring O)", "isotope": "67Zn", "quadrupole_coupling_size_MHz": 2.59, "highest_NQR_line_MHz": 0.776}, "Fe": {"Vzz_1e21_V_per_m2": 19.8, "asymmetry": 0.11}, "O1": {"Vzz_1e21_V_per_m2": 3.18, "asymmetry": 0.06, "isotope": "17O", "quadrupole_coupling_size_MHz": 1.97, "highest_NQR_line_MHz": 0.59}, "O2": {"Vzz_1e21_V_per_m2": 2.42, "asymmetry": 0.31, "isotope": "17O", "quadrupole_coupling_size_MHz": 1.5, "highest_NQR_line_MHz": 0.441}, "O3": {"Vzz_1e21_V_per_m2": -0.187, "asymmetry": 0.17, "isotope": "17O", "quadrupole_coupling_size_MHz": 0.116, "highest_NQR_line_MHz": 0.034}, "O4": {"Vzz_1e21_V_per_m2": 2.89, "asymmetry": 0.37, "isotope": "17O", "quadrupole_coupling_size_MHz": 1.79, "highest_NQR_line_MHz": 0.524}}}, "ground_state": {"method": "r²SCAN+U", "program": "dft", "energy_above_hull_meV_per_atom": 20, "magnetic_order": "antiferromagnetic"}, "notes_on_the_results": {"notes": ["The remaining notes are on the crystal's structure and ground state.", "The crystal's structure is within 0.1 Å of space group P4/mmm.", "The crystal's relaxation began in space group P4/mmm with 16 atoms in the primitive cell, and didn't keep that symmetry.", "The lowest calculated mixture of competing phases rests on the fitted energy of Fe, with which that metal's compounds are usually off by 0.1 eV for each of its atoms, and seldom by over 0.3. Alloys and other metal-rich compounds of Fe are left out in r²SCAN+U, and one of them might lower the mixture.", "The electrons with a U may settle in several states, and this is the lowest that a search found in this cell."]}, "run_times": {"this_property": ["r²SCAN+U single point with electric field gradients (32 atoms, 150 k-points, spin-polarised): 38 s on 16 vCPUs (AMD EPYC)."]}}